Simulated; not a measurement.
{"material": "amorphous SiO₂/largely crystalline HfO₂ with an oxide layer of 50% Ge and 50% Sr, at 3.6×10¹⁴ cations/cm²", "family": "thinner and thicker dipole layers between amorphous silica and largely crystalline hafnia", "design": {"dopant": "Sr", "codopant": "Ge", "share": 50, "cations": 4}, "added_cations_1e14_per_cm2": {"Ge": 1.81, "Sr": 1.81}, "method": "Learned potentials made this structure. NEP89 quenched the two films, and PET-MAD relaxed them, and then, with every mass set to 25 u, melted the middle of the stack at 5000 K, held it at 3200 K for 4.5 ps, cooled it to 1400 K in 9 ps and then to 100 K, and relaxed it. r²SCAN at 500 eV (PAW, Γ point, dipole correction) then relaxed it for up to 12 steps, towards 0.12 eV/Å. Atoms tagged 0 stayed where the potentials put them, and those tagged 2 moved as one body. The undoped stacks' and crystalline oxides' values were calculated beforehand in the DFT code, with the same PAW files. A threshold shift is the vacuum step of a blank, which is the same stack with a layer of HfO₂, less this stack's. The blank's layer has as many cations as this one. What HSE06 adds to the blank is taken from a blank with eight. No cell was tested for whether bonds still join the silica to the hafnia.", "check_against_measurements": "At this dose the method failed its check. With La, Al and Y, mean shifts from the blank were 0.165 V off, where predicting no shift gives 0.166, though the three came out in the measured order. From the stack with no layer, which wasn't the check's zero, they were 0.05 V off. The measured values were interpolated or scaled from other doses, and the other elements and quantities are unchecked at this one. No measured shift was compared for Ge. Measured with Sr alone, in other stacks: the most negative of five caps of unknown dose (Kirsch et al., Applied Physics Letters, 2008), whose shifts were 0.25 to 0.6 V in size (Sivasubramani et al., VLSI Symposium 2007).", "limits": "There is no silicon channel, gate metal or fixed charge, and the layer was put at the interface by hand. The potentials have no explicit long-range electrostatics. PET-MAD's energies favour large dipoles more than r²SCAN's do, so it probably exaggerates differences between layers. The slab's free faces can set its gap. The melt's height is fixed by an assumed volume for each oxide, which the added thickness mostly repeats.", "note": "This is one small glass. Its step scatters from glass to glass by 0.6 to 1.2 V, depending on the layer, so only the mean of many is a prediction. A state's shares are as the DFT code divides it among the atoms, and another division would give other shares.", "zero_of_the_shifts": "The blank only adds HfO₂ to HfO₂, which should shift nothing, yet its vacuum step lies 0.21 ± 0.05 V from that of the stack with no layer, for an unknown cause. So the zero of these shifts is unsure by about that much, and those from the blank were mostly more negative than the measured ones.", "threshold_shift_of_all_cells_V": {"mean": -0.44, "standard_error": 0.072, "cells": 128, "mean_from_the_stack_with_no_layer": -0.226}, "r2SCAN": {"vacuum_step_hafnia_less_silica_eV": -1.438, "slab_gap_eV": 4.088, "highest_filled_state_shares": {"O": 0.96, "Si": 0.0, "Hf": 0.04, "Sr": 0.0, "Ge": 0.0}, "lowest_empty_state_shares": {"O": 0.4, "Si": 0.0, "Hf": 0.59, "Sr": 0.0, "Ge": 0.0}, "threshold_shift_V": -0.553, "largest_force_left_eV_per_angstrom": 0.089, "dopants": {"Ge": {"effective_coordination_number": 3.98, "oxygen_bond_angstrom": 1.755, "share_of_its_oxygens_on_Si": 0.38, "share_of_its_oxygens_on_Hf": 0.62}, "Sr": {"effective_coordination_number": 4.92, "oxygen_bond_angstrom": 2.53, "share_of_its_oxygens_on_Si": 0.33, "share_of_its_oxygens_on_Hf": 1.0}}, "Si_O_Si_bridges": 42, "oxygens_on_one_Si": 12, "O_O_bonds": 0}, "structure_from_the_learned_potentials": {"cell_angstrom": [10.5, 10.5, 28.0], "elements": "O O O Si O Si O Si O O O Si Si O Si O Si O O Si O O O Si Si O O O Si Si O Si O Si O Si O Si O Si O O Si O Si O O O O Si O O O O O O O O O O Si O Si O Si O O O O O Si O Hf Hf O Hf O O O O O O Hf O Hf Hf O Hf O Hf O O O O O Hf Hf Hf O O Hf O Hf O O O O Hf Hf O O O Hf O O O Hf O O Hf O O O Hf O O O O O O Hf O Hf O O O Hf O O Hf O O Hf O Sr Sr O O Ge O O Ge O O", "tags": "1110100110100011111010010000001110010101011001001011010100111100100011102221121221221211112211121112121211212121221211222122212121112122121212211111111111", "positions_angstrom": [[2.404, 5.805, 10.044], [4.653, 0.111, 9.961], [6.309, 7.94, 10.336], [3.048, 6.274, 8.635], [0.625, 5.309, 12.089], [3.704, 4.766, 6.17], [3.866, 1.414, 7.68], [3.496, 0.086, 11.084], [10.17, 9.342, 12.719], [5.513, 8.206, 5.555], [4.149, 4.294, 11.909], [8.765, 9.824, 6.488], [5.03, 0.634, 8.497], [2.208, 0.648, 5.731], [3.313, 8.128, 13.147], [3.655, 9.388, 12.187], [5.604, 7.026, 9.202], [8.645, 7.658, 11.389], [8.293, 1.89, 10.113], [8.962, 6.721, 6.679], [8.207, 2.447, 16.996], [8.94, 5.704, 7.959], [10.147, 10.12, 5.643], [1.685, 6.33, 11.376], [7.987, 1.631, 8.474], [7.657, 6.452, 5.708], [0.04, 3.918, 9.116], [5.44, 9.821, 7.606], [5.764, 9.775, 5.998], [8.961, 4.293, 8.755], [2.033, 8.318, 14.164], [7.043, 7.555, 11.764], [0.622, 1.44, 9.052], [3.611, 1.467, 6.08], [2.461, 5.691, 5.567], [7.995, 4.011, 17.418], [8.666, 0.412, 7.678], [7.892, 3.203, 11.032], [1.766, 6.825, 7.814], [0.856, 10.353, 9.268], [6.324, 6.992, 7.752], [8.175, 4.527, 10.108], [3.085, 3.051, 11.829], [6.371, 1.542, 8.547], [6.106, 6.777, 6.147], [8.641, 3.52, 12.423], [8.414, 3.063, 7.825], [5.112, 5.533, 5.744], [2.117, 10.272, 10.297], [1.471, 6.856, 6.205], [5.412, 5.524, 9.847], [10.109, 9.605, 10.025], [4.819, 0.511, 5.403], [0.795, 7.631, 11.077], [8.879, 8.308, 7.084], [2.114, 3.239, 13.125], [3.632, 4.993, 7.79], [3.628, 3.132, 5.757], [2.949, 6.791, 12.326], [0.192, 2.46, 11.412], [9.996, 8.573, 11.297], [1.823, 4.342, 16.079], [1.202, 9.896, 6.15], [1.726, 8.403, 5.67], [5.576, 4.847, 11.328], [1.096, 9.805, 7.754], [4.09, 7.516, 8.833], [7.354, 10.024, 5.671], [6.32, 3.391, 11.317], [2.354, 3.148, 10.35], [0.828, 2.768, 9.942], [10.402, 6.494, 5.937], [4.116, 9.337, 22.163], [9.373, 9.332, 22.175], [5.263, 0.584, 22.597], [4.627, 9.383, 18.783], [0.748, 1.866, 16.92], [0.336, 2.332, 20.778], [4.462, 7.98, 14.321], [5.588, 5.836, 20.778], [5.259, 4.086, 22.592], [3.002, 8.374, 18.227], [4.112, 5.833, 22.162], [8.119, 2.332, 20.592], [6.338, 9.037, 14.909], [1.454, 0.584, 21.06], [1.038, 4.545, 18.89], [3.355, 7.878, 16.156], [0.038, 9.356, 16.054], [9.713, 5.97, 18.942], [0.339, 9.333, 20.78], [8.114, 5.835, 20.591], [1.51, 0.346, 18.955], [8.431, 7.249, 18.028], [3.605, 3.634, 18.263], [1.449, 7.582, 21.056], [1.386, 2.675, 15.023], [2.462, 1.964, 18.155], [6.225, 7.85, 18.948], [2.823, 0.588, 22.535], [0.702, 9.925, 14.271], [0.016, 7.578, 22.59], [2.526, 5.19, 17.686], [5.258, 7.584, 22.593], [0.479, 7.528, 18.954], [6.541, 0.159, 18.889], [8.077, 0.584, 22.553], [6.318, 6.568, 17.194], [4.113, 2.333, 22.165], [4.029, 0.72, 18.338], [2.862, 5.83, 20.573], [5.142, 0.239, 14.873], [1.45, 4.082, 21.058], [2.868, 9.344, 20.575], [6.855, 4.728, 16.513], [5.594, 9.337, 20.783], [9.42, 0.894, 16.526], [1.664, 6.938, 16.628], [2.819, 4.085, 22.531], [9.371, 2.329, 22.175], [0.334, 5.831, 20.774], [7.266, 4.147, 18.876], [8.073, 7.584, 22.548], [6.704, 4.084, 21.074], [0.016, 4.081, 22.592], [9.393, 4.843, 17.299], [2.866, 2.331, 20.574], [9.611, 10.192, 18.227], [2.82, 7.586, 22.525], [10.204, 1.174, 14.691], [7.865, 9.268, 18.27], [6.417, 6.042, 12.131], [9.368, 5.83, 22.174], [4.308, 6.21, 16.979], [8.073, 4.083, 22.548], [8.123, 9.341, 20.592], [1.035, 9.178, 17.891], [0.02, 0.581, 22.595], [7.064, 7.333, 15.6], [6.708, 0.585, 21.077], [2.231, 0.787, 14.145], [5.593, 2.334, 20.784], [6.703, 7.585, 21.075], [3.283, 2.079, 16.142], [10.414, 6.025, 15.279], [5.716, 2.327, 17.828], [3.638, 1.511, 11.849], [2.617, 9.836, 16.269], [3.531, 0.545, 15.336], [6.8, 8.583, 13.001], [10.388, 3.867, 14.307], [10.401, 3.746, 12.565], [5.217, 8.751, 16.826], [7.752, 10.029, 16.286]]}, "structure_after_r2SCAN": {"cell_angstrom": [10.5, 10.5, 28.0], "elements": "O O O Si O Si O Si O O O Si Si O Si O Si O O Si O O O Si Si O O O Si Si O Si O Si O Si O Si O Si O O Si O Si O O O O Si O O O O O O O O O O Si O Si O Si O O O O O Si O Hf Hf O Hf O O O O O O Hf O Hf Hf O Hf O Hf O O O O O Hf Hf Hf O O Hf O Hf O O O O Hf Hf O O O Hf O O O Hf O O Hf O O O Hf O O O O O O Hf O Hf O O O Hf O O Hf O O Hf O Sr Sr O O Ge O O Ge O O", "tags": "1110100110100011111010010000001110010101011001001011010100111100100011102221121221221211112211121112121211212121221211222122212121112122121212211111111111", "positions_angstrom": [[2.388, 5.726, 10.0], [4.637, 0.083, 9.937], [6.289, 7.923, 10.322], [3.048, 6.274, 8.635], [0.61, 5.281, 12.07], [3.704, 4.766, 6.17], [3.866, 1.414, 7.68], [3.489, 0.07, 11.058], [10.126, 9.225, 12.626], [5.513, 8.206, 5.555], [4.144, 4.264, 11.87], [8.765, 9.824, 6.488], [5.03, 0.634, 8.497], [2.208, 0.648, 5.731], [3.336, 8.067, 13.036], [3.684, 9.346, 12.116], [5.598, 7.006, 9.191], [8.645, 7.548, 11.275], [8.296, 1.875, 10.107], [8.962, 6.721, 6.679], [8.176, 2.237, 16.825], [8.94, 5.704, 7.959], [10.147, 10.12, 5.643], [1.665, 6.278, 11.314], [7.987, 1.631, 8.474], [7.657, 6.452, 5.708], [0.04, 3.918, 9.116], [5.44, 9.821, 7.606], [5.764, 9.775, 5.998], [8.961, 4.293, 8.755], [2.054, 8.26, 14.034], [7.058, 7.493, 11.707], [0.585, 1.429, 9.038], [3.611, 1.467, 6.08], [2.461, 5.691, 5.567], [7.968, 3.799, 17.233], [8.666, 0.412, 7.678], [7.879, 3.182, 11.017], [1.766, 6.825, 7.814], [0.836, 10.347, 9.26], [6.324, 6.992, 7.752], [8.174, 4.513, 10.109], [3.093, 3.015, 11.795], [6.371, 1.542, 8.547], [6.106, 6.777, 6.147], [8.622, 3.504, 12.41], [8.414, 3.063, 7.825], [5.112, 5.533, 5.744], [2.079, 10.278, 10.314], [1.471, 6.856, 6.205], [5.409, 5.498, 9.817], [10.084, 9.567, 9.965], [4.819, 0.511, 5.403], [0.783, 7.57, 10.964], [8.879, 8.308, 7.084], [2.125, 3.19, 13.086], [3.632, 4.993, 7.79], [3.628, 3.132, 5.757], [2.955, 6.743, 12.215], [0.182, 2.438, 11.393], [9.973, 8.489, 11.191], [1.853, 4.188, 16.023], [1.202, 9.896, 6.15], [1.726, 8.403, 5.67], [5.569, 4.814, 11.293], [1.096, 9.805, 7.754], [4.09, 7.516, 8.833], [7.354, 10.024, 5.671], [6.305, 3.356, 11.28], [2.353, 3.091, 10.321], [0.818, 2.751, 9.925], [10.402, 6.494, 5.937], [4.083, 9.098, 21.961], [9.34, 9.093, 21.974], [5.229, 0.345, 22.395], [4.616, 9.201, 18.592], [0.734, 1.722, 16.822], [0.303, 2.093, 20.577], [4.492, 7.865, 14.18], [5.555, 5.597, 20.576], [5.226, 3.848, 22.391], [3.014, 8.132, 18.054], [4.079, 5.595, 21.961], [8.085, 2.094, 20.39], [6.358, 8.935, 14.832], [1.42, 0.345, 20.859], [1.076, 4.24, 18.745], [3.348, 7.694, 15.981], [0.04, 9.202, 15.893], [9.693, 5.752, 18.769], [0.306, 9.095, 20.578], [8.081, 5.597, 20.39], [1.511, 0.138, 18.768], [8.485, 7.042, 17.832], [3.66, 3.483, 18.124], [1.415, 7.344, 20.855], [1.392, 2.575, 14.95], [2.445, 1.832, 18.068], [6.248, 7.607, 18.75], [2.789, 0.35, 22.334], [0.691, 9.83, 14.134], [-0.018, 7.34, 22.389], [2.566, 5.037, 17.604], [5.225, 7.346, 22.392], [0.521, 7.272, 18.769], [6.526, -0.07, 18.693], [8.044, 0.346, 22.352], [6.314, 6.341, 17.013], [4.08, 2.095, 21.963], [4.006, 0.536, 18.215], [2.828, 5.592, 20.372], [5.147, 0.136, 14.839], [1.417, 3.843, 20.856], [2.834, 9.106, 20.374], [6.899, 4.544, 16.268], [5.56, 9.098, 20.582], [9.451, 0.732, 16.41], [1.645, 6.792, 16.432], [2.786, 3.846, 22.33], [9.337, 2.091, 21.973], [0.3, 5.592, 20.573], [7.178, 3.944, 18.656], [8.04, 7.346, 22.347], [6.671, 3.846, 20.872], [-0.018, 3.842, 22.391], [9.392, 4.594, 17.168], [2.833, 2.093, 20.373], [9.62, 9.967, 18.076], [2.786, 7.347, 22.324], [10.196, 1.06, 14.574], [7.876, 9.056, 18.098], [6.423, 5.995, 12.095], [9.335, 5.591, 21.972], [4.318, 6.025, 16.78], [8.039, 3.844, 22.346], [8.089, 9.103, 20.391], [1.052, 8.968, 17.717], [-0.013, 0.342, 22.394], [7.078, 7.196, 15.477], [6.675, 0.346, 20.876], [2.23, 0.679, 14.038], [5.56, 2.096, 20.583], [6.67, 7.346, 20.873], [3.277, 1.925, 16.058], [10.257, 5.984, 15.212], [5.671, 2.071, 17.474], [3.665, 1.485, 11.828], [2.622, 9.667, 16.16], [3.509, 0.398, 15.235], [6.873, 8.527, 12.936], [10.389, 3.793, 14.275], [10.378, 3.72, 12.538], [5.202, 8.587, 16.669], [7.761, 9.872, 16.144]]}, "run_times": ["melt and quench of 2 cells with the learned potential PET-MAD, 64 runs (154 atoms): 1,842 to 5,367 s each on 4 vCPUs (AMD EPYC, Intel Xeon).", "r²SCAN relaxation, 128 runs (154 atoms): 109 to 813 s each on 16 vCPUs (AMD EPYC, Intel Xeon).", "HSE06 single point, 4 runs (154 atoms): 447 to 645 s each on 16 vCPUs (AMD EPYC)."]}